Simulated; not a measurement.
{"formula": "Ba2Ag(BO3)2", "space_group": "C2/m", "property": "Bader charges", "method": {"name": "r²SCAN, with Bader's analysis of the density", "program": "our DFT code", "known_error": "In our tests on over 100 crystals, our DFT code's and VASP's mean charges of an element differed by 0.01 e in the median, and by about 0.3 e at most, in perchlorates, where our DFT code's match a calculation with all the electrons."}, "notes": ["Sites are numbered by element in the order of the structure's list, and are given only where an element's atoms differ by 0.05 e or more.", "A Bader charge is not an oxidation state: in a salt it's usually smaller, and in an alloy it also counts how the atoms share the space.", "Our own script averages the atoms' charges, and gives any maximum of the density on a bond between two like atoms of a non-metal or metalloid to those atoms.", "The remaining notes are on the crystal's structure and ground state.", "r²SCAN can choose the wrong magnetic order, or give one to a crystal that really has none."], "caution": "The crystal's structure or ground state is in some doubt; see the notes after the results.", "values": {"mean_charges_e": {"Ag": 0.93, "Ba": 1.63, "B": 2.39, "O": -1.5}, "charges_of_unlike_sites_e": {"O1": -1.6, "O2": -1.45}, "mean_basin_volumes_Å3": {"Ag": 17.1, "Ba": 23.4, "B": 1.6, "O": 15.0}}, "structure": {"cell": {"a": 10.589, "b": 5.175, "c": 6.362, "beta": 115.42}, "sites": [["Ag", "2a", 0, 0, 0], ["Ba", "4i", 0.1963, 0, 0.7003], ["B", "4i", 0.481, 0, 0.2366], ["O", "4i", 0.3405, 0, 0.1606], ["O", "8j", 0.0594, 0.2729, 0.2813]], "relaxed_in": "r²SCAN", "starting_structure": "a calculated one from the Open Quantum Materials Database"}, "ground_state": {"method": "r²SCAN", "program": "our DFT code", "energy_above_hull_meV_per_atom": 0, "magnetic_order": "antiferromagnetic"}, "notes_on_the_results": {"notes": ["The remaining notes are on the crystal's structure and ground state.", "Without a U, the gap in r²SCAN of a compound with moments on an open d shell can be several times too narrow."]}, "run_times": {"this_property": ["Our DFT code, r²SCAN single point with Bader charges (22 atoms, 126 k-points, spin-polarised): 63 s on 16 vCPUs (AMD EPYC)."]}}